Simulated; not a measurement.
{"formula": "FeCoGaAl", "space_group": "Pmmm", "property": "magnetic ground state among collinear orders", "method": {"name": "r²SCAN", "program": "dft", "known_error": "On metals of V to Ni other than oxides and halides in our tests, it told rightly whether a magnet has a net moment or is an antiferromagnet in 82 of 96, made strong magnets' net moments 14% too large on average, and gave moments to 13 of 22 that have no magnetic order. Its competing phases and elements may have used any of our builds. Put on one zero, their energies agreed within 0.13 meV per atom in nine of ten, but about one magnetic run in fifty ended in another state."}, "notes": ["The moments are spins alone, and a site's is that within a sphere whose radius is about 0.4 of its atom's shortest bond.", "Moments that are too large can reverse the polarisation's sign, as they do in iron.", "r²SCAN puts the magnetic metals Cr, Fe and Co too low in energy beside many of their compounds, so one that has been made can seem unstable, most of all where that element is among its competing phases.", "In our tests r²SCAN made most magnetic metals' net moments too large, a few by over half. A weak moment can be several times too large, and even a large one may not be real."], "caution": "Some of these results are doubtful; see the notes after them.", "structure": {"cell": {"a": 2.943, "b": 4.062, "c": 4.007}, "sites": [["Fe", "1a", 0, 0, 0], ["Co", "1g", 0, 0.5, 0.5], ["Ga", "1f", 0.5, 0.5, 0], ["Al", "1d", 0.5, 0, 0.5]], "relaxed_in": "r²SCAN", "starting_structure": "a calculated one from the Alexandria database"}, "values": {"magnetic_order": "ferrimagnetic", "kind_of_order_is_decided_in_this_method": true, "net_moment_μB_per_formula_unit": 0.8, "magnetisation_T": 0.19, "site_moments_μB": {"Fe": 1.88, "Co": -1.05}, "spin_polarisation_at_fermi_level_percent": -49, "list_of_orders": [{"order": "the ground state's order (spins opposed in all of the Co–Fe pairs at 2.85 Å, none of the Fe–Fe pairs at 2.94 Å and none at 4.01 Å)", "energy_meV_per_magnetic_atom": 0}, {"order": "spins opposed in half of the Co–Fe pairs at 2.85 Å, none of the Fe–Fe pairs at 2.94 Å and all at 4.01 Å (0.6 μB on Co)", "energy_meV_per_magnetic_atom": 58}, {"order": "spins opposed in half of the Co–Fe pairs at 2.85 Å, all of the Fe–Fe pairs at 2.94 Å and all at 4.01 Å", "energy_meV_per_magnetic_atom": 62}]}, "ground_state": {"method": "r²SCAN", "program": "dft", "energy_above_hull_meV_per_atom": 119}, "notes_on_the_results": {"notes": ["By their coarse meshes of k-points, the list's energies can be several meV off.", "The polarisation is averaged over about 0.1 eV, and is negative since it favours the minority spin.", "Spins are opposed in all of the Co–Fe pairs at 2.85 Å and in none of the Co–Co pairs at 2.94 Å.", "This is the lowest state found from 16 collinear starts. The list's distances and energies, per Fe or Co atom, are from rougher runs with fewer k-points, on the structure relaxed from parallel spins. Some spins of a parallel start turned over by themselves, so there is no relaxed parallel state to compare with. The list leaves out further states, from +65 up."]}}